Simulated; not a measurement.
{"conductor": "CoSi2 (fluorite)", "space_group": "Fm-3m (225)", "shape": "a free-standing (111) film with both faces ending in Si that, as cut, lies 0.77 Å above the next layer, of Co", "atoms_in_the_bare_cut's_repeat": "Co6Si12", "cover_on_the_upper_face": "F", "nominal_thickness_nm_at_r²SCAN's_lattice": 1.84, "series": ["The (111) films of CoSi2 (fluorite) with both faces ending in Si that, as cut, lies 0.77 Å above the next layer, of Co, with F on the upper face", "Covers on the 1.84 nm (111) film of CoSi2 (fluorite) with both faces ending in Si that, as cut, lies 0.77 Å above the next layer, of Co"], "about": "The ballistic conductance counts the channels that are open along the current, with the atoms at rest. It's the most that this perfect periodic structure could pass, with ideal contacts, and isn't a resistivity: a real line conducts far less once it's longer than a mean free path, and roughness can scatter its surface's states most.", "method": "Plane-wave PAW DFT in VASP, in r²SCAN, PBEsol and RPBE, at 450 eV, with the datasets F, Si and Co, about 13 Å of vacuum and no dipole correction. The structure is r²SCAN's, and in PBEsol and RPBE it's scaled evenly to that method's own bulk volume, without being relaxed again. The self-consistent run, which gives the work function, has a Gaussian smearing of 0.06 eV, and k-points that span 60 Å or more. In its fixed potential we took the bands and their slopes at 1849 k-points in r²SCAN, on a mesh that is 3 times as fine near the Fermi level. Our own script then continued each level linearly across its cell of that mesh, found the chemical potential at 300 K, and averaged the number of open channels over the electrons' energies. The bulk's values are calculated likewise, along the same direction. The nominal thickness is that of a layer that holds the conductor's atoms at the bulk's mean volume for an atom. The adsorption energy is over the bare film and half of a molecule of F2, at 0 K and with no zero-point energy, so a negative one binds. 1 fΩ m² is 10⁻¹⁵ Ω m², and one quantum is 77.5 µS.", "structure_found_by": "It's a flat cut through the crystal. It keeps r²SCAN's bulk lattice along its plane, in the shortest repeat. PBEsol relaxed all its atoms, both as cut and from a shaken start with no symmetry. The shaken one ended no lower, to within 7 meV, so r²SCAN then relaxed the other. Longer repeats and other packings weren't searched, so it needn't be the lowest form, and a real film might reconstruct or break up. One F atom in each repeat was then set on the upper face at 6 places in turn, and the whole film was shaken and relaxed in PBEsol. Those ended up to 0.11 eV apart, and r²SCAN relaxed the lowest, in any symmetry that it nearly had and that cost it no energy. It did the same for the next that was over 0.02 eV higher, and this is the lower of the two. Other coverages, other orders and starts beneath the face weren't tried. The cover has one atom in each repeat of the bare film, or 8.2 per nm². It's perfectly ordered, so it changes the bands but scatters nothing. Its atoms lie 3.8 Å apart, in rows that are 3.3 Å apart and run at 60° to [10-1] and 30° to [1-21]. r²SCAN's relaxation has 0.1 eV of smearing, and k-points that span 40 Å or more. With those it also tried a start with parallel moments and one with mixed signs. No moment of 0.1 μB stayed that lowers the cell by 3 meV, so the final runs start with no spin.", "tests": "Our sums gave free electrons' exact conductance within 1% in one, two and three dimensions, but they can miscount at a node or a small gap, usually upwards, unless the mesh there is very fine. Several metals' bulk conductances are within about 1% of those that a second code, our DFT code, gave by another method, and CoSi's and CuAl2's within 3%. A finer mesh moved most tested bulks' by at most about 1%. In seven films, of Cu, Ru, Mo, NiAl, MoP, CoSi and NbAs, a cutoff of 600 eV, 5 Å more vacuum, denser k-points or a finer mesh for the bands moved r²SCAN's conductance by at most 1.1%, its excess energy by 0.4% and its work function by 0.03 eV (0.7%). ", "lab_check": "The conductance hasn't been checked against measurements. The work functions missed our check, on 24 clean faces of ten elements, in films of 1.5 nm or more, against Derry, Kern and Worth's recommended values (as arXiv:1902.07811 quotes them). On average r²SCAN's were 0.28 eV (5.9%) off, PBEsol's 0.20 eV (4.2%) and RPBE's 0.41 eV (8.7%), mostly too low, where our mark was 5%. Their changes between faces were 38 to 43% off, against a mark of 35%, though about 89% had the right sign.", "doubts": ["Some of these results are doubtful; see the notes after them."], "results": {"r²SCAN": {"ballistic_conductance_along": {"[10-1]": {"in_quanta_of_2e2_over_h_per_nm_of_width": 17.2, "per_area_of_the_cross_section_per_fOhm_m2": 0.726, "the_bulk's_per_fOhm_m2": 0.799, "over_the_bulk's": 0.909, "over_the_bare_film's": 0.882, "quanta_with_the_chemical_potential_shifted_by_eV": {"-0.2": 17.4, "-0.1": 17.2, "+0.1": 16.1, "+0.2": 14.6}, "conductivity_over_the_bulk's_if_all_states_had_one_lifetime": 0.775}, "[1-21]": {"in_quanta_of_2e2_over_h_per_nm_of_width": 16.8, "per_area_of_the_cross_section_per_fOhm_m2": 0.706, "the_bulk's_per_fOhm_m2": 0.812, "over_the_bulk's": 0.869, "over_the_bare_film's": 0.869, "quanta_with_the_chemical_potential_shifted_by_eV": {"-0.2": 16.6, "-0.1": 16.6, "+0.1": 15.7, "+0.2": 14.3}, "conductivity_over_the_bulk's_if_all_states_had_one_lifetime": 0.725}}, "density_of_states_at_the_chemical_potential_per_eV_and_atom_of_the_conductor": 0.388, "the_bulk's_density_of_states": 0.32, "mean_of_the_two_faces'_work_functions_eV": 6.05, "adsorption_energy_eV_per_atom": -4.22}, "PBEsol": {"lengths_scaled_by": 0.9999, "ballistic_conductance_along": {"[10-1]": {"in_quanta_of_2e2_over_h_per_nm_of_width": 17.2, "per_area_of_the_cross_section_per_fOhm_m2": 0.722, "the_bulk's_per_fOhm_m2": 0.804, "over_the_bulk's": 0.899, "over_the_bare_film's": 0.884, "quanta_with_the_chemical_potential_shifted_by_eV": {"-0.2": 17.7, "-0.1": 17.3, "+0.1": 16.0, "+0.2": 14.3}, "conductivity_over_the_bulk's_if_all_states_had_one_lifetime": 0.763}, "[1-21]": {"in_quanta_of_2e2_over_h_per_nm_of_width": 16.6, "per_area_of_the_cross_section_per_fOhm_m2": 0.701, "the_bulk's_per_fOhm_m2": 0.819, "over_the_bulk's": 0.856, "over_the_bare_film's": 0.873, "quanta_with_the_chemical_potential_shifted_by_eV": {"-0.2": 16.8, "-0.1": 16.6, "+0.1": 15.7, "+0.2": 14.1}, "conductivity_over_the_bulk's_if_all_states_had_one_lifetime": 0.715}}, "density_of_states_at_the_chemical_potential_per_eV_and_atom_of_the_conductor": 0.404, "the_bulk's_density_of_states": 0.337, "mean_of_the_two_faces'_work_functions_eV": 5.91, "adsorption_energy_eV_per_atom": -4.03}, "RPBE": {"lengths_scaled_by": 1.0134, "ballistic_conductance_along": {"[10-1]": {"in_quanta_of_2e2_over_h_per_nm_of_width": 16.9, "per_area_of_the_cross_section_per_fOhm_m2": 0.704, "the_bulk's_per_fOhm_m2": 0.783, "over_the_bulk's": 0.899, "over_the_bare_film's": 0.881, "quanta_with_the_chemical_potential_shifted_by_eV": {"-0.2": 17.6, "-0.1": 17.1, "+0.1": 15.7, "+0.2": 14.1}, "conductivity_over_the_bulk's_if_all_states_had_one_lifetime": 0.763}, "[1-21]": {"in_quanta_of_2e2_over_h_per_nm_of_width": 16.5, "per_area_of_the_cross_section_per_fOhm_m2": 0.686, "the_bulk's_per_fOhm_m2": 0.798, "over_the_bulk's": 0.86, "over_the_bare_film's": 0.87, "quanta_with_the_chemical_potential_shifted_by_eV": {"-0.2": 16.7, "-0.1": 16.4, "+0.1": 15.5, "+0.2": 14.0}, "conductivity_over_the_bulk's_if_all_states_had_one_lifetime": 0.717}}, "density_of_states_at_the_chemical_potential_per_eV_and_atom_of_the_conductor": 0.424, "the_bulk's_density_of_states": 0.354, "mean_of_the_two_faces'_work_functions_eV": 5.81, "adsorption_energy_eV_per_atom": -3.84}}, "agreement_on_the_conductance_per_area": {"[10-1]": {"range_across_methods_as_percent_of_their_mean": 3, "it_is": "below the bulk's in every method"}, "[1-21]": {"range_across_methods_as_percent_of_their_mean": 3, "it_is": "below the bulk's in every method"}}, "inside_the_film": {"about": "In r²SCAN. The shares of the conductance along [10-1] weigh each state by its projections on the atoms' spheres, which favour d orbitals.", "layers": 18, "spacings_of_the_top_layers_in_the_bulk_and_here_A": [[0.767, 1.003], [0.767, 0.273], [1.534, 1.758]], "the_cover": {"atoms_per_nm2": 8.2, "height_over_the_conductor's_highest_atom_A": 1.6, "bonds_within_1.25_times_its_shortest_A": {"Si": [1.6]}, "percent_of_the_conductance": 0.4}, "percent_of_the_conductance_by_layer_from_the_top": [["Si", 1.6], ["Co", 11.1], ["Si", 1.5], ["Si", 1.4], ["Co", 9.3], ["Si", 1.5], ["Si", 1.4], ["Co", 11.2], ["Si", 1.7], ["Si", 1.5], ["Co", 13.6], ["Si", 1.8], ["Si", 2.0], ["Co", 14.5], ["Si", 1.9], ["Si", 2.4], ["Co", 17.9], ["Si", 3.4]]}, "structure_in_r²SCAN": {"repeat_A": [[3.757, 0.0, 0.0], [1.8785, 3.2536, 0.0]], "currents'_directions": {"[10-1]": [1.0, 0.0, 0.0], "[1-21]": [0.0, -1.0, 0.0]}, "atoms_A": [["Si", 1.874, 1.142, 7.657], ["Co", -0.005, 0.056, 8.306], ["Si", 3.752, 2.225, 9.071], ["Si", -0.005, 0.062, 10.593], ["Co", 3.752, 2.232, 11.374], ["Si", 1.874, 1.149, 12.122], ["Si", 3.752, 2.247, 13.68], ["Co", 1.874, 1.163, 14.423], ["Si", -0.005, 0.08, 15.193], ["Si", 1.874, 1.17, 16.723], ["Co", -0.005, 0.086, 17.496], ["Si", 3.752, 2.258, 18.27], ["Si", -0.005, 0.097, 19.758], ["Co", 3.752, 2.273, 20.619], ["Si", 1.874, 1.172, 21.148], ["Si", 3.752, 1.375, 22.906], ["Co", 1.874, 0.269, 23.179], ["Si", -0.005, -0.827, 24.182], ["F", -0.005, -0.785, 25.778]]}, "notes_on_the_results": {"doubts": ["An atom moved by 0.9 Å from the bare film, so this has partly rebuilt itself, and may no longer have the named faces or the crystal's packing."]}, "run_times": ["r²SCAN relaxation of a bulk crystal, in VASP, 2 runs (3 atoms): 20 to 49 s each on 16 vCPUs (AMD EPYC).", "r²SCAN bands of a bulk crystal, in VASP (3 atoms): 301 s on 32 vCPUs (AMD EPYC).", "PBEsol relaxation of a bulk crystal, in VASP, 2 runs (3 atoms): 12 to 26 s each on 16 vCPUs (AMD EPYC).", "PBEsol bands of a bulk crystal, in VASP (3 atoms): 138 s on 32 vCPUs (AMD EPYC).", "RPBE relaxation of a bulk crystal, in VASP, 2 runs (3 atoms): 9 to 20 s each on 16 vCPUs (AMD EPYC).", "RPBE bands of a bulk crystal, in VASP (3 atoms): 169 s on 32 vCPUs (AMD EPYC).", "PBEsol relaxation of a film, in VASP, 10 runs (18 to 19 atoms): 107 to 3,052 s each on 16 vCPUs (AMD EPYC, Intel Xeon).", "r²SCAN relaxation of a film, in VASP, 3 runs (18 to 19 atoms): 659 to 2,256 s each on 16 vCPUs (AMD EPYC).", "r²SCAN single point of a film, in VASP, 7 runs (18 to 19 atoms): 279 to 2,028 s each on 16 vCPUs (AMD EPYC, Intel Xeon).", "r²SCAN bands of a film, in VASP, 2 runs (18 to 19 atoms): 4,270 to 13,391 s each on 16 vCPUs (AMD EPYC, Intel Xeon).", "r²SCAN single point of a bulk crystal, in VASP (3 atoms): 129 s on 16 vCPUs (AMD EPYC).", "PBEsol bands of a film, in VASP, 2 runs (18 to 19 atoms): 2,594 to 8,687 s each on 16 vCPUs (AMD EPYC).", "PBEsol single point of a bulk crystal, in VASP (3 atoms): 29 s on 16 vCPUs (AMD EPYC).", "RPBE bands of a film, in VASP, 2 runs (18 to 19 atoms): 1,855 to 7,804 s each on 16 vCPUs (AMD EPYC, Intel Xeon).", "RPBE single point of a bulk crystal, in VASP (3 atoms): 45 s on 16 vCPUs (AMD EPYC).", "PBEsol relaxation of a film, in VASP, which ended unfinished, 5 runs (19 atoms): 1,940 to 3,948 s each on 16 vCPUs (AMD EPYC).", "r²SCAN relaxation of a molecule, in VASP, 2 runs (2 atoms): 22 to 31 s each on 16 vCPUs (AMD EPYC).", "r²SCAN single point of a molecule, in VASP (2 atoms): 42 s on 16 vCPUs (AMD EPYC).", "PBEsol single point of a film, in VASP (18 atoms): 159 s on 16 vCPUs (AMD EPYC).", "PBEsol relaxation of a molecule, in VASP, 2 runs (2 atoms): 6 to 47 s each on 16 vCPUs (AMD EPYC).", "PBEsol single point of a molecule, in VASP (2 atoms): 12 s on 16 vCPUs (AMD EPYC).", "RPBE single point of a film, in VASP (18 atoms): 190 s on 16 vCPUs (AMD EPYC).", "RPBE relaxation of a molecule, in VASP, 2 runs (2 atoms): 8 to 17 s each on 16 vCPUs (AMD EPYC).", "RPBE single point of a molecule, in VASP (2 atoms): 12 s on 16 vCPUs (AMD EPYC)."]}